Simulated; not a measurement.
{"formula": "Rb2NaNpBr6", "space_group": "P2_1/c", "property": "Mössbauer parameters", "of": {"nucleus": "237Np"}, "method": {"name": "r²SCAN", "program": "dft", "known_error": "In our tests its isomer shifts missed 6 measured ones by 6 mm/s on average, of a range of 92."}, "notes": ["The parameters are for atoms at rest. They are calculated with harder PAW data than usual. Velocities are for the γ ray of 59.54 keV. They are calculated without the U, on the structure and in the magnetic order that r²SCAN+U gave. The coupling is eQVzz, for the ground level's tabulated quadrupole moment Q of +3886 mb (Stone, IAEA, INDC(NDS)-0833, 2021).", "The isomer shift is against NpAl₂, from the density at the nucleus by a straight line that is fitted to the measured shifts of 6 sites. So few sites, of which only one is in a metal, make the known error itself unsure. The one of Np(VI) was missed by 16 mm/s when it was left out of the fit. We haven't compared this nucleus's calculated couplings with measured ones.", "Spin–orbit coupling is left out, which can move the gradients at and beside Np. In our tests it moved some heavy elements' by next to nothing, and Bi's in Bi₂Se₃ by over half.", "The gradients are those of the magnetic state, whose order, uneven filling of the orbitals or slight distortion can give a site a gradient or an asymmetry that the structure's symmetry forbids.", "The remaining notes are on the crystal's structure and ground state.", "The ground state's moments on neptunium are the spins alone, without the orbital moments that spin–orbit coupling brings. The real moments on neptunium, and their order, may be quite different, or they may vanish.", "With spin–orbit coupling a gap in r²SCAN+U is usually too narrow, so it needn't be nearer the real one than the gap without.", "r²SCAN+U can choose the wrong magnetic order, or give one to a crystal that really has none."], "caution": "The crystal's structure or ground state is in some doubt; see the notes after the results.", "structure": {"cell": {"a": 7.783, "b": 8.259, "c": 13.646, "beta": 124.29}, "sites": [["Rb", "4e", 0.2264, 0.0722, 0.7505], ["Na", "2a", 0, 0, 0], ["Np", "2d", 0.5, 0, 0.5], ["Br", "4e", 0.1509, 0.1962, 0.4526], ["Br", "4e", 0.2659, 0.7033, 0.4568], ["Br", "4e", 0.3406, 0.0225, 0.2508]], "relaxed_in": "r²SCAN+U (U = 1 eV on Np)", "starting_structure": "a calculated one from the Alexandria database"}, "values": {"sites": {"Np": {"isomer_shift_mm_per_s": 29, "quadrupole_coupling_mm_per_s": null}}}, "ground_state": {"method": "r²SCAN+U", "program": "dft", "energy_above_hull_meV_per_atom": 16, "magnetic_order": "ferromagnetic", "kind_of_order_is_decided_in_this_method": false}, "notes_on_the_results": {"notes": ["At Np the calculation gives a quadrupole coupling eQVzz of −13.63 mm/s, from Vzz = −6.97 at 51° to its shortest bond (to Br) and η = 0.41, with Vzz in 10²¹ V/m².", "No quadrupole coupling is given as a value, since the f shell may be partly filled, and this calculation can't be relied on for which of its orbitals are filled.", "No hyperfine field is given, since at Np it usually comes mostly from the 5f electrons' orbital moment, which needs spin–orbit coupling.", "The remaining notes are on the crystal's structure and ground state.", "The magnetic order is undecided, since the lowest states are too close to rank with confidence. The spins lie 7.8 Å or more apart and hardly couple, so they would be paramagnetic at all but the lowest temperatures.", "The electrons with a U may settle in several states, and this is the lowest that a search found in this cell."]}, "run_times": {"this_property": ["r²SCAN single point, 2 runs (20 atoms, spin-polarised): 30 s (18 k-points) and 68 s (60 k-points) on 16 vCPUs (Intel Xeon).", "r²SCAN single point with electric field gradients (20 atoms, 60 k-points, spin-polarised, 800 eV cutoff): 4.6 min on 16 vCPUs (Intel Xeon).", "Together these used 99 vCPU-minutes."]}}